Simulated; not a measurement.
{"formula": "UNpO4", "space_group": "R-3m", "property": "magnetic ordering temperature, exchange couplings and magnons", "method": {"name": "r²SCAN+U (U = 1 eV on uranium and 1 eV on Np) fit to collinear orders' energies, with a classical Monte Carlo", "program": "The DFT code and UppASD 6.0.2", "known_error": "Our tests had too few crystals with such spins to give its error."}, "notes": ["The couplings are from the energies of collinear orders, with the relaxed crystal held. 25 runs were made, in cells of up to 24 atoms. The k-meshes have 60 to 256 points. The order's distortion, which is averaged out of the structure, is left out of these runs too. It lowers the calculated order, so the model can understate that order's stability and its ordering temperature.", "The Curie–Weiss temperature is much rougher than an ordering temperature, and can have the wrong sign where couplings compete.", "With a U the couplings and magnons may still be too strong. Classical spins order too low, which can hide that in the temperature.", "The remaining notes are on the crystal's structure and ground state.", "The ground state's moments on uranium and neptunium are the spins alone, without the orbital moments that spin–orbit coupling brings. The real moments on uranium and neptunium, and their order, may be quite different, or they may vanish.", "An order of f orbitals can distort a crystal far more here than it really does.", "In our tests on UO₂, CeO₂ and CeF₃, the gap in r²SCAN+U was about 1 to 3 eV too narrow (against the measured gaps in Chen and Kaltsoyannis, J. Phys. Chem. C 126, 11426, 2022; Lukens et al., Chemical Science, 2023; and Itoh et al., Journal of Luminescence, 2009).", "r²SCAN+U can choose the wrong magnetic order, or give one to a crystal that really has none."], "caution": "Some of these results are doubtful; see the notes after them.", "values": {"curie_temperature_K": null}, "structure": {"cell": {"a": 3.848, "c": 19.035}, "sites": [["U", "3a", 0, 0, 0], ["Np", "3b", 0, 0, 0.5], ["O", "6c", 0, 0, 0.1254], ["O", "6c", 0, 0, 0.3752]], "relaxed_in": "r²SCAN+U (U = 1 eV on uranium and 1 eV on Np)", "starting_structure": "a calculated one from the Alexandria database"}, "ground_state": {"method": "r²SCAN+U", "program": "dft", "energy_above_hull_meV_per_atom": 7, "magnetic_order": "ferromagnetic"}, "notes_on_the_results": {"notes": ["The fit is too poor for any of the figures below to be given as a value. Such a misfit comes from couplings of more than two spins, from orbitals that are filled differently in different orders, or from longer couplings than could be fitted.", "They are fitted to E = −Σ J e·e over pairs of unit vectors, so a positive J favours parallel spins. There are 7 couplings, out to 6.7 Å, which take in those of longer bonds. Of the couplings, 2 are too small to tell from none, and taken as none. The model lacks a coupling between spins two steps apart along a row of neighbours, at 7.7 Å. The fit misses the energies by 0.79 meV per spin, where those energies span 12 meV per spin. The spins are U 2.0 and Np 3.0 μB, by the orders' net moments. Spin–orbit coupling is left out, and the functional describes the f moments of Np and U badly, so what follows may be far from the truth.", "The chief couplings in meV, each with the first atom's number of such neighbours: U–U +2.12 (6 at 3.85 Å); Np–Np +0.91 (6 at 3.85 Å); U–Np +1.22 (6 at 3.87 Å), +0.68 (6 at 5.46 Å), −0.27 (12 at 6.68 Å).", "All of one atom's couplings add up to: U +20.9, Np +13.6 meV.", "In the model this order is stable against every small turn, so no spiral, canting or other order lies lower.", "In a classical Monte Carlo (UppASD) it orders at 53 K, against 70 K in mean field. The Curie–Weiss temperature is +59 K for these classical spins.", "Magnons, by UppASD's linear spin-wave theory without anisotropy: their band is 27 meV wide, and the stiffness D of ħω = Dq² is 29 meV Å². That is an exchange stiffness A of 0.73 pJ/m.", "With the same couplings, quantum spins that all had one S would have mean-field and Curie–Weiss temperatures (S + 1)/S times as large as these classical ones. But the model's moments differ in size, and if the real spins do too, no such factor holds.", "The remaining notes are on the crystal's structure and ground state.", "An order of the f orbitals strains the crystal by up to 1.2% and shifts atoms by up to 0.02 Å, which is averaged out in the structure that is given."]}, "run_times": {"this_property": ["r²SCAN+U single point, 12 runs (spin-polarised): from 87 s (6 atoms, 256 k-points) to 5.4 min (12 atoms, 120 k-points) on 4 vCPUs (Intel Xeon), summing to 34 min.", "r²SCAN+U single point, 13 runs (24 atoms, spin-polarised): from 99 s (70 k-points) to 4.5 min (72 k-points) on 16 vCPUs (Intel Xeon), summing to 33 min.", "UppASD, classical Heisenberg Monte Carlo temperature scan with the model's ground state and spin waves (2 spins and 30 couplings per cell, supercells of some thousands of spins): 42 s on 16 vCPUs (AMD EPYC).", "Together these used 11 vCPU-hours."]}}